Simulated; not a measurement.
{"material": "amorphous Zr₇₃Si₂₇", "family": "amorphous metals", "design": {"base": "Zr", "second": "Si", "second_percent": 27, "third": null, "third_percent": 0, "fourth": null, "fourth_percent": 0}, "nominal_atomic_percent": {"Si": 27.0, "Zr": 73.0}, "method": "One cell of this glass, which learned potentials quenched from the melt and DFT then relaxed. One cell's values scatter about the glass's. So fast a quench leaves more disorder than a real glass has, and the composition may really crystallise or unmix. VASP then calculated the cells in r²SCAN at one k-point, without spin. A cell counts as relaxed if no force is over 0.15 eV/Å. For the moduli, our DFT code relaxed the atoms of this cell further, to a tolerance of 0.01 eV/Å, in r²SCAN at one k-point, at VASP's volume and with spin treated as in VASP. No atom moved by more than 0.03 Å. Our DFT code then relaxed the atoms again under each of six strains, at ±1%. A cell gives no moduli if an atom then moves by over 0.15 Å. One k-point is coarse for a metal, so a finer mesh could move the moduli either way. The moduli are Voigt's averages, an upper bound. Neighbours are counted within the mean of their solid-angle shells, and their means are over the atoms. The mean bond length is over all those pairs. The check against measurements used each kind of bond's median instead, and not this mean. The formation energy is from the elements' crystals and molecules, whose runs had their own cutoff and k-meshes, with no correction.", "check_against_measurements": {"summary": "Against measurements on amorphous metals, this method's mean error, and its root-mean-square error in a change, were: density 3% high and 9% (31 cases); Young's modulus 9% low and 17% (58 cases, and 2 with no value). Over amorphous materials of all sorts, they were 1% high and 2% for 50 bond lengths, and 1% high and 13% for 53 coordination numbers. No formation energy or thermal conductivity was compared. Magnetisations were compared almost only for alloys rich in Fe, Co and Ni. The spins start parallel, so a dilute alloy can keep a moment here and really be no ferromagnet, as Co₄₅Y₅₅ did, with 0.12 T. Moduli for which DFT relaxed the atoms under strain, as here, weren't compared with measurements. In those that were, a learned potential proposed how the atoms shift, which relaxes them less fully, and so gives stiffer values. So this record's method is probably further below measured moduli, on average, than that comparison shows.", "properties": {"density": {"bar": "missed, with an error in a change of 9%, against a bar of 5.5% and 80% for predicting no change", "least_change_taken_as_resolved": "10%"}, "Young's modulus": {"bar": "unchecked", "least_change_taken_as_resolved": "22%"}}}, "atoms_in_the_cell": {"Si": 27, "Zr": 73}, "density_g_per_cm3": 6.002, "youngs_modulus_gpa": 92.795, "mean_coordination": 12.06, "mean_bond_length_angstrom": 3.12, "formation_energy_ev_per_atom": -0.449, "bulk_modulus_gpa": 110.448, "shear_modulus_gpa": 34.116, "failures": [], "structure_from_the_learned_potential": {"cubic_cell_side_angstrom": 12.71, "positions_angstrom": {"Si": [[4.676, 9.174, 8.708], [12.63, 8.062, 6.008], [11.751, 4.187, 7.416], [11.831, 11.788, 1.275], [6.243, 11.298, 1.172], [2.51, 12.679, 7.609], [9.251, 1.272, 0.501], [0.211, 6.992, 1.019], [0.186, 10.063, 9.385], [11.284, 11.793, 6.381], [9.67, 5.551, 3.914], [0.451, 2.872, 1.969], [4.939, 1.645, 10.828], [11.314, 4.096, 11.531], [2.788, 9.809, 12.421], [5.252, 8.796, 4.561], [1.976, 11.018, 4.231], [7.626, 10.558, 9.857], [2.969, 5.521, 7.976], [11.158, 9.287, 10.902], [8.186, 6.412, 11.599], [7.7, 6.557, 7.267], [3.953, 4.692, 1.033], [6.098, 12.241, 6.51], [9.346, 1.923, 4.795], [6.059, 7.455, 12.295], [9.636, 9.29, 3.339]], "Zr": [[2.772, 2.334, 0.348], [11.261, 4.749, 1.596], [12.08, 1.636, 12.573], [6.794, 5.152, 4.909], [8.934, 11.932, 5.205], [3.952, 10.281, 2.416], [9.005, 11.351, 1.709], [10.987, 1.176, 2.846], [7.213, 2.677, 9.639], [0.815, 10.501, 6.761], [0.558, 5.565, 9.336], [6.371, 11.163, 4.005], [5.267, 11.939, 9.228], [11.652, 3.708, 4.65], [3.502, 7.362, 0.759], [1.63, 5.36, 2.683], [7.586, 0.836, 2.696], [4.431, 6.364, 3.507], [6.51, 8.658, 2.009], [1.159, 9.497, 1.852], [8.032, 0.186, 8.308], [1.657, 2.767, 7.312], [8.412, 9.17, 12.072], [11.792, 7.808, 8.617], [11.684, 7.372, 3.583], [5.759, 4.744, 8.197], [4.015, 4.23, 5.807], [7.936, 7.794, 4.691], [10.303, 10.889, 8.726], [3.756, 7.003, 10.248], [11.175, 9.183, 0.911], [4.901, 7.202, 6.743], [2.302, 8.298, 4.606], [5.779, 4.899, 11.324], [3.933, 12.283, 12.379], [11.912, 10.773, 3.845], [0.529, 0.566, 5.345], [8.766, 3.909, 12.378], [9.178, 8.184, 9.089], [2.347, 0.986, 10.175], [8.559, 3.453, 2.747], [5.364, 9.833, 11.53], [1.426, 0.144, 2.219], [2.048, 8.124, 7.901], [5.103, 3.306, 3.167], [10.181, 11.768, 11.673], [7.217, 0.011, 11.689], [4.758, 1.761, 7.888], [3.947, 10.452, 6.407], [6.733, 1.97, 5.484], [6.649, 7.549, 9.618], [6.054, 2.616, 0.451], [0.579, 11.42, 11.772], [10.726, 1.627, 7.093], [7.073, 9.735, 7.175], [9.926, 1.786, 10.312], [0.981, 8.146, 11.303], [8.776, 3.799, 6.748], [10.219, 9.296, 6.133], [3.265, 3.748, 10.039], [10.409, 6.321, 6.418], [2.674, 10.663, 9.702], [6.559, 5.56, 1.53], [3.776, 0.53, 5.11], [9.455, 5.015, 9.369], [10.886, 6.696, 11.656], [0.05, 2.861, 9.765], [2.079, 2.777, 4.088], [12.621, 0.069, 8.792], [9.112, 7.025, 1.599], [4.566, 0.643, 2.252], [1.242, 4.842, 12.315], [1.109, 5.651, 5.909]]}}, "structure_relaxed_by_dft": {"cubic_cell_side_angstrom": 12.708, "positions_angstrom": {"Si": [[4.616, 9.159, 8.694], [12.551, 8.108, 5.992], [11.755, 4.201, 7.388], [11.889, 11.773, 1.348], [6.282, 11.264, 1.105], [2.459, 12.678, 7.629], [9.25, 1.301, 0.457], [0.238, 6.973, 1.046], [0.177, 10.046, 9.398], [11.248, 11.789, 6.448], [9.657, 5.525, 3.991], [0.448, 2.885, 1.989], [4.999, 1.527, 10.783], [11.295, 4.082, 11.515], [2.763, 9.804, 12.441], [5.269, 8.754, 4.588], [1.982, 11.017, 4.246], [7.631, 10.537, 9.856], [2.953, 5.499, 8.011], [11.165, 9.278, 10.97], [8.216, 6.468, 11.564], [7.694, 6.636, 7.266], [3.979, 4.696, 0.965], [6.105, 12.218, 6.434], [9.405, 1.955, 4.787], [6.035, 7.493, 12.31], [9.493, 9.361, 3.326]], "Zr": [[2.77, 2.336, 0.439], [11.204, 4.752, 1.611], [12.13, 1.627, 12.537], [6.695, 5.154, 4.862], [8.98, 11.982, 5.151], [3.988, 10.309, 2.473], [9.039, 11.438, 1.68], [10.949, 1.263, 2.75], [7.189, 2.657, 9.524], [0.806, 10.509, 6.771], [0.58, 5.558, 9.382], [6.544, 11.013, 3.967], [5.3, 11.887, 9.179], [11.752, 3.745, 4.605], [3.445, 7.346, 0.768], [1.645, 5.308, 2.694], [7.67, 0.831, 2.709], [4.433, 6.364, 3.436], [6.558, 8.641, 2.024], [1.164, 9.492, 1.891], [8.071, 0.137, 8.257], [1.656, 2.76, 7.307], [8.421, 9.223, 12.125], [11.757, 7.79, 8.672], [11.636, 7.362, 3.58], [5.775, 4.707, 8.177], [3.967, 4.304, 5.777], [7.933, 7.721, 4.672], [10.292, 10.849, 8.763], [3.714, 6.952, 10.24], [11.178, 9.181, 0.952], [4.885, 7.194, 6.779], [2.295, 8.29, 4.631], [5.849, 4.953, 11.285], [3.931, 12.255, 12.411], [11.909, 10.684, 3.92], [0.471, 0.564, 5.347], [8.735, 3.916, 12.355], [9.18, 8.193, 9.2], [2.379, 1.03, 10.175], [8.449, 3.482, 2.81], [5.323, 9.85, 11.484], [1.505, 0.169, 2.251], [2.016, 8.114, 7.911], [5.051, 3.309, 3.127], [10.244, 11.798, 11.687], [7.265, 0.013, 11.622], [4.734, 1.714, 7.788], [3.945, 10.464, 6.376], [6.758, 1.974, 5.436], [6.638, 7.605, 9.629], [6.051, 2.627, 0.366], [0.596, 11.437, 11.787], [10.696, 1.663, 7.144], [7.045, 9.707, 7.203], [9.88, 1.796, 10.309], [0.995, 8.117, 11.29], [8.739, 3.86, 6.682], [10.099, 9.308, 6.149], [3.393, 3.679, 10.016], [10.419, 6.359, 6.454], [2.65, 10.687, 9.685], [6.591, 5.534, 1.437], [3.737, 0.494, 5.096], [9.445, 5.032, 9.35], [10.909, 6.682, 11.699], [0.036, 2.817, 9.759], [2.123, 2.734, 4.131], [12.536, 0.077, 8.876], [9.092, 7.015, 1.626], [4.639, 0.651, 2.237], [1.213, 4.79, 12.28], [1.07, 5.706, 5.951]]}}, "run_times": ["melt and quench on the learned potential PET-MAD-S 1.6, 6 runs (100 atoms): 5,315 to 7,084 s each on 4 vCPUs (AMD EPYC, Intel Xeon).", "tight r²SCAN relaxation in our DFT code, 6 runs (100 atoms): 24 to 110 s each on 16 vCPUs (AMD EPYC, Intel Xeon).", "r²SCAN relaxations in our DFT code at a strain of each sign, 15 runs (100 atoms): 47 to 189 s each on 16 vCPUs (AMD EPYC, Intel Xeon)."]}